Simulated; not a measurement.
{"material": "amorphous Mg₀.₅Si₀.₅O₁.₂₉N₀.₁₄ on GaN", "family": "amorphous insulators on GaN and silicon carbide", "design": {"channel": "GaN", "host": "Mg", "guest": "Si", "share": 0.5, "nitrogen": 0.1}, "what": "one periodic stack of amorphous Mg₀.₅Si₀.₅O₁.₂₉N₀.₁₄ and GaN(0001), with two interfaces", "formula": "Ga120Mg27H18N128O78Si27", "method": "Quenched from the melt with the learned potential PET-MAD, and partly relaxed in r²SCAN with the channel's inner planes held. The barriers use this stack's line-up, HSE06 edges for the channel, and dielectric-dependent PBE0 edges for the vibrating glass. The channel is two mirrored halves, whose backs are capped with hydrogen and face each other across a gap.", "check_against_measurements": {"summary": "Barriers for holes were compared with 18 photoemission values from three groups, mostly of simple oxides on GaN. A change of insulator within one group's values was 0.63 eV off, against 1.03 eV for predicting no change, but among the metal oxides alone it was hardly better than predicting no change. Barriers for electrons failed the same check (1.6 eV off, no better than no change), and oxynitrides, the interface's own dipole and the other properties are unchecked.", "properties": {"barrier for holes": {"bar": "missed, with an error in a change of 0.63 eV, where 0.5 was allowed and predicting no change gives 1.03", "least_change_taken_as_resolved": "0.65 eV"}}, "failed": {"barrier for electrons": "an error in a change of 1.63 eV, against a bar of 0.50 and 1.60 for predicting no change"}}, "known_limit": "Against 12 measured cases on GaN and SiC, ten of this method's conduction edges were within about 0.8 eV, as often high as low. MgO's was about 3 eV too low, and that of an oxide of Al and Ti 1.5 eV too high. So a change in the barrier for electrons between insulators was no better than predicting none.", "caveats": ["By our own rule, a cell is partly crystallised if its cations' strongest Bragg peak is over half a perfect crystal's. Glassy ones have 0.15 to 0.4 of it, and some lie between.", "The hybrid's gaps of these glasses can miss those of real films by about 2 eV either way. Silica's is 9.9 eV against a measured 8.9 (Afanas'ev and Stesmans, 2000), and MgO's barriers on GaN are 2.3 eV for holes and 0.1 for electrons, against a measured 1.2 and 2.8 (Supardan and colleagues, 2019)."], "why_null": "On GaN, this method put the conduction edge about 3 eV too low for MgO, and 1.5 eV too high for an oxide of Al and Ti, so it gives no barrier for electrons for insulators like those.", "against_photoemission": "This very pair wasn't compared. In the check's MgO on GaN, the insulator's conduction edge over the channel's valence edge is 2.91 eV below one group's measured value, and the barrier for holes is 1.12 eV above one group's measured value. In the check's SiO₂ on GaN, the barrier for holes is within 0.1 eV of the median of 2 series of measurements (whose values span 1.2 eV). Nitrogen moves the valence edge, and this design may miss by another amount.", "quench_ps": 14.1, "partly_crystallised": false, "strongest_bragg_peak_of_the_cations": 0.185, "barriers_ev": {"electrons": null, "holes": 0.228}, "r2scan_gap_at_one_k_point_ev": 0.473, "largest_force_left_ev_angstrom": 0.052, "structure_from_learned_potential": {"lattice_angstrom": [[9.567, 5.524, 0.0], [-9.567, 5.524, 0.0], [0.0, 0.0, 47.227]], "sites_fractional": [["Ga", 0.9988, 0.5016, 0.5946], ["Ga", 0.1733, 0.8513, 0.5974], ["Ga", 0.0007, 0.005, 0.5983], ["Ga", 0.1638, 0.3391, 0.5916], ["Ga", 0.3344, 0.6724, 0.595], ["Ga", 0.3352, 0.179, 0.592], ["Ga", 0.5031, 0.5108, 0.592], ["Ga", 0.6655, 0.837, 0.593], ["Ga", 0.5, 0.0083, 0.5926], ["Ga", 0.6707, 0.3355, 0.5881], ["Ga", 0.8286, 0.6665, 0.5972], ["Ga", 0.8363, 0.1687, 0.591], ["N", 0.1667, 0.6769, 0.584], ["N", 0.3314, 0.0089, 0.5797], ["N", 0.1655, 0.1699, 0.5811], ["N", 0.3336, 0.5048, 0.5799], ["N", 0.497, 0.8405, 0.5799], ["N", 0.5049, 0.3417, 0.5808], ["N", 0.6701, 0.6702, 0.5795], ["N", 0.8369, 0.0013, 0.5802], ["N", 0.6698, 0.17, 0.579], ["N", 0.8347, 0.5051, 0.5805], ["N", 0.9997, 0.8357, 0.5842], ["N", 0.9992, 0.339, 0.578], ["Ga", 0.1671, 0.6687, 0.5404], ["Ga", 0.3321, 0.9998, 0.5387], ["Ga", 0.1648, 0.1658, 0.5392], ["Ga", 0.3331, 0.501, 0.5386], ["Ga", 0.4996, 0.8338, 0.539], ["Ga", 0.4998, 0.3344, 0.538], ["Ga", 0.6683, 0.6676, 0.5388], ["Ga", 0.8344, 0.9993, 0.5392], ["Ga", 0.6671, 0.1658, 0.5376], ["Ga", 0.8354, 0.5027, 0.5387], ["Ga", 0.0, 0.8339, 0.5409], ["Ga", 0.9998, 0.3343, 0.5379], ["N", 0.0, 0.5, 0.5256], ["N", 0.1667, 0.8333, 0.5256], ["N", 0.0, 0.0, 0.5256], ["N", 0.1667, 0.3333, 0.5256], ["N", 0.3333, 0.6667, 0.5256], ["N", 0.3333, 0.1667, 0.5256], ["N", 0.5, 0.5, 0.5256], ["N", 0.6667, 0.8333, 0.5256], ["N", 0.5, 0.0, 0.5256], ["N", 0.6667, 0.3333, 0.5256], ["N", 0.8333, 0.6667, 0.5256], ["N", 0.8333, 0.1667, 0.5256], ["Ga", 0.0, 0.5, 0.4841], ["Ga", 0.1667, 0.8333, 0.4841], ["Ga", 0.0, 0.0, 0.4841], ["Ga", 0.1667, 0.3333, 0.4841], ["Ga", 0.3333, 0.6667, 0.4841], ["Ga", 0.3333, 0.1667, 0.4841], ["Ga", 0.5, 0.5, 0.4841], ["Ga", 0.6667, 0.8333, 0.4841], ["Ga", 0.5, 0.0, 0.4841], ["Ga", 0.6667, 0.3333, 0.4841], ["Ga", 0.8333, 0.6667, 0.4841], ["Ga", 0.8333, 0.1667, 0.4841], ["N", 0.1667, 0.6667, 0.4706], ["N", 0.3333, 1.0, 0.4706], ["N", 0.1667, 0.1667, 0.4706], ["N", 0.3333, 0.5, 0.4706], ["N", 0.5, 0.8333, 0.4706], ["N", 0.5, 0.3333, 0.4706], ["N", 0.6667, 0.6667, 0.4706], ["N", 0.8333, 1.0, 0.4706], ["N", 0.6667, 0.1667, 0.4706], ["N", 0.8333, 0.5, 0.4706], ["N", 0.0, 0.8333, 0.4706], ["N", 1.0, 0.3333, 0.4706], ["Ga", 0.1667, 0.6667, 0.4291], ["Ga", 0.3333, 1.0, 0.4291], ["Ga", 0.1667, 0.1667, 0.4291], ["Ga", 0.3333, 0.5, 0.4291], ["Ga", 0.5, 0.8333, 0.4291], ["Ga", 0.5, 0.3333, 0.4291], ["Ga", 0.6667, 0.6667, 0.4291], ["Ga", 0.8333, 1.0, 0.4291], ["Ga", 0.6667, 0.1667, 0.4291], ["Ga", 0.8333, 0.5, 0.4291], ["Ga", 0.0, 0.8333, 0.4291], ["Ga", 1.0, 0.3333, 0.4291], ["N", 0.0, 0.5, 0.4156], ["N", 0.1667, 0.8333, 0.4156], ["N", 0.0, 0.0, 0.4156], ["N", 0.1667, 0.3333, 0.4156], ["N", 0.3333, 0.6667, 0.4156], ["N", 0.3333, 0.1667, 0.4156], ["N", 0.5, 0.5, 0.4156], ["N", 0.6667, 0.8333, 0.4156], ["N", 0.5, 0.0, 0.4156], ["N", 0.6667, 0.3333, 0.4156], ["N", 0.8333, 0.6667, 0.4156], ["N", 0.8333, 0.1667, 0.4156], ["Ga", 0.0, 0.5, 0.3741], ["Ga", 0.1667, 0.8333, 0.3741], ["Ga", 0.0, 0.0, 0.3741], ["Ga", 0.1667, 0.3333, 0.3741], ["Ga", 0.3333, 0.6667, 0.3741], ["Ga", 0.3333, 0.1667, 0.3741], ["Ga", 0.5, 0.5, 0.3741], ["Ga", 0.6667, 0.8333, 0.3741], ["Ga", 0.5, 0.0, 0.3741], ["Ga", 0.6667, 0.3333, 0.3741], ["Ga", 0.8333, 0.6667, 0.3741], ["Ga", 0.8333, 0.1667, 0.3741], ["N", 0.1667, 0.6667, 0.3606], ["N", 0.3333, 1.0, 0.3606], ["N", 0.1667, 0.1667, 0.3606], ["N", 0.3333, 0.5, 0.3606], ["N", 0.5, 0.8333, 0.3606], ["N", 0.5, 0.3333, 0.3606], ["N", 0.6667, 0.6667, 0.3606], ["N", 0.8333, 1.0, 0.3606], ["N", 0.6667, 0.1667, 0.3606], ["N", 0.8333, 0.5, 0.3606], ["N", 0.0, 0.8333, 0.3606], ["N", 1.0, 0.3333, 0.3606], ["H", 0.3333, 1.0, 0.339], ["H", 0.1667, 0.1667, 0.339], ["H", 0.3333, 0.5, 0.339], ["H", 0.5, 0.8333, 0.339], ["H", 0.6667, 0.6667, 0.339], ["H", 0.6667, 0.1667, 0.339], ["H", 0.8333, 0.5, 0.339], ["H", 0.0, 0.8333, 0.339], ["H", 1.0, 0.3333, 0.339], ["Ga", 0.9973, 0.4868, 0.9979], ["Ga", 0.168, 0.8292, 0.9975], ["Ga", 0.0014, 0.0016, 0.0002], ["Ga", 0.1698, 0.3306, 0.0003], ["Ga", 0.3346, 0.6629, 0.0071], ["Ga", 0.3345, 0.1709, 0.0006], ["Ga", 0.5131, 0.4998, 0.9981], ["Ga", 0.6658, 0.8283, 0.0035], ["Ga", 0.5003, 0.0, 0.9989], ["Ga", 0.6628, 0.3261, 0.0013], ["Ga", 0.8383, 0.6672, 0.0], ["Ga", 0.8269, 0.1531, 0.0], ["N", 0.1626, 0.6575, 0.0127], ["N", 0.3325, 0.9988, 0.0118], ["N", 0.1671, 0.1664, 0.0145], ["N", 0.3427, 0.4988, 0.0128], ["N", 0.4964, 0.8338, 0.0151], ["N", 0.5018, 0.3337, 0.0147], ["N", 0.6722, 0.6646, 0.0145], ["N", 0.8336, 0.9939, 0.0152], ["N", 0.6654, 0.1613, 0.0144], ["N", 0.8353, 0.4956, 0.0119], ["N", 0.0052, 0.834, 0.0125], ["N", 0.9964, 0.3237, 0.0127], ["Ga", 0.1641, 0.6656, 0.0551], ["Ga", 0.3334, 1.0, 0.0541], ["Ga", 0.1666, 0.1663, 0.0553], ["Ga", 0.3352, 0.498, 0.0553], ["Ga", 0.5008, 0.8355, 0.0563], ["Ga", 0.5002, 0.3336, 0.0553], ["Ga", 0.6673, 0.6656, 0.0553], ["Ga", 0.8343, 0.0001, 0.0557], ["Ga", 0.6666, 0.1658, 0.0552], ["Ga", 0.8336, 0.4993, 0.0543], ["Ga", 0.0007, 0.8339, 0.0543], ["Ga", 0.999, 0.3319, 0.0544], ["N", 0.0, 0.5, 0.0685], ["N", 0.1667, 0.8333, 0.0685], ["N", 0.0, 0.0, 0.0685], ["N", 0.1667, 0.3333, 0.0685], ["N", 0.3333, 0.6667, 0.0685], ["N", 0.3333, 0.1667, 0.0685], ["N", 0.5, 0.5, 0.0685], ["N", 0.6667, 0.8333, 0.0685], ["N", 0.5, 0.0, 0.0685], ["N", 0.6667, 0.3333, 0.0685], ["N", 0.8333, 0.6667, 0.0685], ["N", 0.8333, 0.1667, 0.0685], ["Ga", 0.0, 0.5, 0.11], ["Ga", 0.1667, 0.8333, 0.11], ["Ga", 0.0, 0.0, 0.11], ["Ga", 0.1667, 0.3333, 0.11], ["Ga", 0.3333, 0.6667, 0.11], ["Ga", 0.3333, 0.1667, 0.11], ["Ga", 0.5, 0.5, 0.11], ["Ga", 0.6667, 0.8333, 0.11], ["Ga", 0.5, 0.0, 0.11], ["Ga", 0.6667, 0.3333, 0.11], ["Ga", 0.8333, 0.6667, 0.11], ["Ga", 0.8333, 0.1667, 0.11], ["N", 0.1667, 0.6667, 0.1235], ["N", 0.3333, 1.0, 0.1235], ["N", 0.1667, 0.1667, 0.1235], ["N", 0.3333, 0.5, 0.1235], ["N", 0.5, 0.8333, 0.1235], ["N", 0.5, 0.3333, 0.1235], ["N", 0.6667, 0.6667, 0.1235], ["N", 0.8333, 1.0, 0.1235], ["N", 0.6667, 0.1667, 0.1235], ["N", 0.8333, 0.5, 0.1235], ["N", 0.0, 0.8333, 0.1235], ["N", 1.0, 0.3333, 0.1235], ["Ga", 0.1667, 0.6667, 0.165], ["Ga", 0.3333, 1.0, 0.165], ["Ga", 0.1667, 0.1667, 0.165], ["Ga", 0.3333, 0.5, 0.165], ["Ga", 0.5, 0.8333, 0.165], ["Ga", 0.5, 0.3333, 0.165], ["Ga", 0.6667, 0.6667, 0.165], ["Ga", 0.8333, 1.0, 0.165], ["Ga", 0.6667, 0.1667, 0.165], ["Ga", 0.8333, 0.5, 0.165], ["Ga", 0.0, 0.8333, 0.165], ["Ga", 1.0, 0.3333, 0.165], ["N", 0.0, 0.5, 0.1785], ["N", 0.1667, 0.8333, 0.1785], ["N", 0.0, 0.0, 0.1785], ["N", 0.1667, 0.3333, 0.1785], ["N", 0.3333, 0.6667, 0.1785], ["N", 0.3333, 0.1667, 0.1785], ["N", 0.5, 0.5, 0.1785], ["N", 0.6667, 0.8333, 0.1785], ["N", 0.5, 0.0, 0.1785], ["N", 0.6667, 0.3333, 0.1785], ["N", 0.8333, 0.6667, 0.1785], ["N", 0.8333, 0.1667, 0.1785], ["Ga", 0.0, 0.5, 0.22], ["Ga", 0.1667, 0.8333, 0.22], ["Ga", 0.0, 0.0, 0.22], ["Ga", 0.1667, 0.3333, 0.22], ["Ga", 0.3333, 0.6667, 0.22], ["Ga", 0.3333, 0.1667, 0.22], ["Ga", 0.5, 0.5, 0.22], ["Ga", 0.6667, 0.8333, 0.22], ["Ga", 0.5, 0.0, 0.22], ["Ga", 0.6667, 0.3333, 0.22], ["Ga", 0.8333, 0.6667, 0.22], ["Ga", 0.8333, 0.1667, 0.22], ["N", 0.1667, 0.6667, 0.2335], ["N", 0.3333, 1.0, 0.2335], ["N", 0.1667, 0.1667, 0.2335], ["N", 0.3333, 0.5, 0.2335], ["N", 0.5, 0.8333, 0.2335], ["N", 0.5, 0.3333, 0.2335], ["N", 0.6667, 0.6667, 0.2335], ["N", 0.8333, 1.0, 0.2335], ["N", 0.6667, 0.1667, 0.2335], ["N", 0.8333, 0.5, 0.2335], ["N", 0.0, 0.8333, 0.2335], ["N", 1.0, 0.3333, 0.2335], ["H", 0.3333, 1.0, 0.2551], ["H", 0.1667, 0.1667, 0.2551], ["H", 0.3333, 0.5, 0.2551], ["H", 0.5, 0.8333, 0.2551], ["H", 0.6667, 0.6667, 0.2551], ["H", 0.6667, 0.1667, 0.2551], ["H", 0.8333, 0.5, 0.2551], ["H", 0.0, 0.8333, 0.2551], ["H", 1.0, 0.3333, 0.2551], ["Si", 0.8886, 0.1398, 0.8308], ["O", 0.4079, 0.3651, 0.9131], ["O", 0.7885, 0.6184, 0.8536], ["O", 0.2022, 0.3854, 0.8636], ["O", 0.1602, 0.6174, 0.7001], ["O", 0.0023, 0.0143, 0.6375], ["O", 0.8886, 0.1647, 0.8653], ["Mg", 0.0648, 0.9257, 0.6694], ["O", 0.7199, 0.8371, 0.8715], ["O", 0.3522, 0.2536, 0.7241], ["Si", 0.7103, 0.5901, 0.9412], ["O", 0.5726, 0.0268, 0.8698], ["Mg", 0.0095, 0.6528, 0.9386], ["O", 0.8018, 0.9467, 0.7741], ["O", 0.3115, 0.3677, 0.7762], ["O", 0.9674, 0.4502, 0.6317], ["Mg", 0.088, 0.4883, 0.8088], ["O", 0.639, 0.7606, 0.7293], ["N", 0.2968, 0.5729, 0.8208], ["O", 0.5062, 0.6895, 0.6792], ["O", 0.1065, 0.0263, 0.7422], ["Mg", 0.6542, 0.1828, 0.7532], ["Mg", 0.3004, 0.5521, 0.6948], ["Si", 0.0179, 0.6319, 0.7026], ["N", 0.6519, 0.8196, 0.6313], ["Si", 0.6638, 0.936, 0.7881], ["Si", 0.6488, 0.9566, 0.9504], ["O", 0.4257, 0.1241, 0.6772], ["Mg", 0.4636, 0.1346, 0.872], ["Si", 0.5774, 0.0275, 0.8351], ["Mg", 0.8155, 0.1613, 0.6932], ["O", 0.1372, 0.1051, 0.6903], ["O", 0.7548, 0.4932, 0.9214], ["O", 0.6844, 0.2188, 0.916], ["O", 0.8825, 0.4129, 0.8852], ["O", 0.9646, 0.8057, 0.821], ["O", 0.7813, 0.0995, 0.9628], ["Si", 0.672, 0.7783, 0.6958], ["Mg", 0.7697, 0.3295, 0.8111], ["Si", 0.4971, 0.3078, 0.7411], ["Si", 0.2114, 0.8113, 0.8803], ["Mg", 0.3178, 0.4632, 0.8996], ["Si", 0.0792, 0.8603, 0.7359], ["Mg", 0.3282, 0.8883, 0.9347], ["O", 0.7343, 0.6798, 0.6834], ["O", 0.9982, 0.4643, 0.9569], ["O", 0.9221, 0.533, 0.8225], ["O", 0.4205, 0.1294, 0.923], ["Mg", 0.8688, 0.8786, 0.8456], ["Si", 0.4472, 0.3883, 0.6553], ["Mg", 0.1742, 0.8934, 0.8297], ["Mg", 0.7791, 0.9776, 0.7344], ["O", 0.59, 0.4735, 0.7461], ["Mg", 0.9288, 0.3686, 0.7477], ["N", 0.715, 0.0216, 0.8206], ["N", 0.7729, 0.9517, 0.6904], ["O", 0.4985, 0.0833, 0.6271], ["O", 0.8802, 0.5421, 0.6815], ["Si", 0.7604, 0.5658, 0.6666], ["Mg", 0.0291, 0.3442, 0.8817], ["Si", 0.3355, 0.2233, 0.9305], ["Mg", 0.5291, 0.6102, 0.7559], ["O", 0.5771, 0.5208, 0.9613], ["O", 0.9543, 0.782, 0.7592], ["O", 0.2689, 0.9725, 0.8686], ["O", 0.3348, 0.5508, 0.737], ["N", 0.6545, 0.9223, 0.9158], ["Si", 0.3861, 0.7318, 0.8067], ["O", 0.7072, 0.6968, 0.918], ["Mg", 0.1402, 0.2287, 0.6621], ["O", 0.1568, 0.4777, 0.9135], ["O", 0.1263, 0.3316, 0.6293], ["O", 0.1499, 0.7227, 0.8512], ["Si", 0.3748, 0.0797, 0.6452], ["O", 0.3351, 0.221, 0.9642], ["Mg", 0.9592, 0.5984, 0.8668], ["O", 0.8496, 0.1687, 0.6299], ["O", 0.7043, 0.2214, 0.6744], ["Si", 0.2257, 0.4081, 0.755], ["Si", 0.0213, 0.0887, 0.9309], ["Mg", 0.8136, 0.9836, 0.649], ["O", 0.2386, 0.0342, 0.8011], ["N", 0.0444, 0.7988, 0.7019], ["O", 0.4426, 0.8671, 0.8295], ["O", 0.5716, 0.1666, 0.827], ["O", 0.7371, 0.5861, 0.7966], ["O", 0.7806, 0.3616, 0.7712], ["Si", 0.5646, 0.1623, 0.942], ["Si", 0.0789, 0.3877, 0.9412], ["O", 0.1359, 0.2777, 0.7321], ["Si", 0.5082, 0.691, 0.6442], ["O", 0.471, 0.204, 0.7678], ["O", 0.0019, 0.0368, 0.9628], ["O", 0.5392, 0.7635, 0.7915], ["O", 0.9344, 0.2921, 0.817], ["Mg", 0.35, 0.9789, 0.775], ["O", 0.4966, 0.5248, 0.6329], ["O", 0.4518, 0.5929, 0.87], ["O", 0.362, 0.2278, 0.6349], ["O", 0.2885, 0.7571, 0.7849], ["O", 0.5898, 0.2636, 0.7195], ["O", 0.1722, 0.7987, 0.9596], ["O", 0.9694, 0.0545, 0.8237], ["O", 0.2222, 0.9441, 0.6373], ["O", 0.9918, 0.2253, 0.9253], ["O", 0.9173, 0.9614, 0.9101], ["Mg", 0.2017, 0.6695, 0.7468], ["O", 0.8095, 0.6228, 0.6346], ["O", 0.6072, 0.3378, 0.8773], ["O", 0.358, 0.664, 0.6333], ["O", 0.07, 0.7339, 0.9004], ["O", 0.6228, 0.2867, 0.9638], ["O", 0.9979, 0.2853, 0.6747], ["O", 0.1753, 0.1321, 0.919], ["O", 0.6215, 0.8165, 0.9664], ["Mg", 0.3558, 0.2464, 0.7999], ["Si", 0.3387, 0.485, 0.8442], ["Si", 0.7324, 0.3713, 0.899], ["O", 0.967, 0.5595, 0.7345], ["Mg", 0.5816, 0.4972, 0.8622], ["Mg", 0.7422, 0.0995, 0.8928], ["Si", 0.184, 0.1649, 0.7218], ["O", 0.1831, 0.3757, 0.9629], ["N", 0.5989, 0.4021, 0.6679], ["Mg", 0.9894, 0.942, 0.7865], ["Si", 0.5893, 0.2533, 0.6845], ["O", 0.855, 0.6675, 0.9603], ["O", 0.3379, 0.8093, 0.898], ["Si", 0.8493, 0.6336, 0.8208], ["Si", 0.751, 0.8503, 0.9052], ["O", 0.3271, 0.3914, 0.6736], ["O", 0.1127, 0.4528, 0.7671], ["O", 0.8115, 0.1754, 0.7335], ["O", 0.2247, 0.8659, 0.7445], ["Mg", 0.8037, 0.5569, 0.7593], ["N", 0.5141, 0.9986, 0.9563], ["Mg", 0.5069, 0.8117, 0.8794], ["O", 0.4197, 0.3999, 0.8342], ["O", 0.5781, 0.999, 0.7712], ["Si", 0.9789, 0.3187, 0.6424]]}, "structure_after_r2scan": {"lattice_angstrom": [[9.567, 5.524, 0.0], [-9.567, 5.524, 0.0], [0.0, 0.0, 47.227]], "sites_fractional": [["Ga", 0.9979, 0.4999, 0.5948], ["Ga", 0.1723, 0.8504, 0.5978], ["Ga", 0.999, 0.0029, 0.5984], ["Ga", 0.1625, 0.3374, 0.5921], ["Ga", 0.3337, 0.6709, 0.5952], ["Ga", 0.3343, 0.1773, 0.5926], ["Ga", 0.5022, 0.5091, 0.5925], ["Ga", 0.6642, 0.8349, 0.5932], ["Ga", 0.4987, 0.0065, 0.5928], ["Ga", 0.6703, 0.3354, 0.5889], ["Ga", 0.8276, 0.6645, 0.5972], ["Ga", 0.8348, 0.1672, 0.5912], ["N", 0.1661, 0.6753, 0.5839], ["N", 0.3307, 0.0082, 0.5797], ["N", 0.1649, 0.1687, 0.5812], ["N", 0.3328, 0.5031, 0.58], ["N", 0.4958, 0.8392, 0.5799], ["N", 0.5039, 0.3405, 0.5808], ["N", 0.6688, 0.668, 0.5795], ["N", 0.8354, 0.9999, 0.5801], ["N", 0.6682, 0.1692, 0.5791], ["N", 0.8345, 0.5038, 0.5803], ["N", 0.9985, 0.8341, 0.584], ["N", 0.9984, 0.3374, 0.578], ["Ga", 0.167, 0.6687, 0.5407], ["Ga", 0.332, 0.9998, 0.5389], ["Ga", 0.1648, 0.1658, 0.5395], ["Ga", 0.3329, 0.5007, 0.5389], ["Ga", 0.4994, 0.8337, 0.5391], ["Ga", 0.4997, 0.3344, 0.5384], ["Ga", 0.6681, 0.6672, 0.539], ["Ga", 0.8343, 0.9992, 0.5393], ["Ga", 0.667, 0.1659, 0.538], ["Ga", 0.8352, 0.5024, 0.5389], ["Ga", 0.9999, 0.8337, 0.5412], ["Ga", 0.9999, 0.3342, 0.5381], ["N", 0.0, 0.5, 0.5256], ["N", 0.1667, 0.8333, 0.5256], ["N", 0.0, 0.0, 0.5256], ["N", 0.1667, 0.3333, 0.5256], ["N", 0.3333, 0.6667, 0.5256], ["N", 0.3333, 0.1667, 0.5256], ["N", 0.5, 0.5, 0.5256], ["N", 0.6667, 0.8333, 0.5256], ["N", 0.5, 0.0, 0.5256], ["N", 0.6667, 0.3333, 0.5256], ["N", 0.8333, 0.6667, 0.5256], ["N", 0.8333, 0.1667, 0.5256], ["Ga", 0.0, 0.5, 0.4841], ["Ga", 0.1667, 0.8333, 0.4841], ["Ga", 0.0, 0.0, 0.4841], ["Ga", 0.1667, 0.3333, 0.4841], ["Ga", 0.3333, 0.6667, 0.4841], ["Ga", 0.3333, 0.1667, 0.4841], ["Ga", 0.5, 0.5, 0.4841], ["Ga", 0.6667, 0.8333, 0.4841], ["Ga", 0.5, 0.0, 0.4841], ["Ga", 0.6667, 0.3333, 0.4841], ["Ga", 0.8333, 0.6667, 0.4841], ["Ga", 0.8333, 0.1667, 0.4841], ["N", 0.1667, 0.6667, 0.4706], ["N", 0.3333, 1.0, 0.4706], ["N", 0.1667, 0.1667, 0.4706], ["N", 0.3333, 0.5, 0.4706], ["N", 0.5, 0.8333, 0.4706], ["N", 0.5, 0.3333, 0.4706], ["N", 0.6667, 0.6667, 0.4706], ["N", 0.8333, 1.0, 0.4706], ["N", 0.6667, 0.1667, 0.4706], ["N", 0.8333, 0.5, 0.4706], ["N", 0.0, 0.8333, 0.4706], ["N", 1.0, 0.3333, 0.4706], ["Ga", 0.1667, 0.6667, 0.4291], ["Ga", 0.3333, 1.0, 0.4291], ["Ga", 0.1667, 0.1667, 0.4291], ["Ga", 0.3333, 0.5, 0.4291], ["Ga", 0.5, 0.8333, 0.4291], ["Ga", 0.5, 0.3333, 0.4291], ["Ga", 0.6667, 0.6667, 0.4291], ["Ga", 0.8333, 1.0, 0.4291], ["Ga", 0.6667, 0.1667, 0.4291], ["Ga", 0.8333, 0.5, 0.4291], ["Ga", 0.0, 0.8333, 0.4291], ["Ga", 1.0, 0.3333, 0.4291], ["N", 0.0, 0.5, 0.4156], ["N", 0.1667, 0.8333, 0.4156], ["N", 0.0, 0.0, 0.4156], ["N", 0.1667, 0.3333, 0.4156], ["N", 0.3333, 0.6667, 0.4156], ["N", 0.3333, 0.1667, 0.4156], ["N", 0.5, 0.5, 0.4156], ["N", 0.6667, 0.8333, 0.4156], ["N", 0.5, 0.0, 0.4156], ["N", 0.6667, 0.3333, 0.4156], ["N", 0.8333, 0.6667, 0.4156], ["N", 0.8333, 0.1667, 0.4156], ["Ga", 0.0, 0.5, 0.3741], ["Ga", 0.1667, 0.8333, 0.3741], ["Ga", 0.0, 0.0, 0.3741], ["Ga", 0.1667, 0.3333, 0.3741], ["Ga", 0.3333, 0.6667, 0.3741], ["Ga", 0.3333, 0.1667, 0.3741], ["Ga", 0.5, 0.5, 0.3741], ["Ga", 0.6667, 0.8333, 0.3741], ["Ga", 0.5, 0.0, 0.3741], ["Ga", 0.6667, 0.3333, 0.3741], ["Ga", 0.8333, 0.6667, 0.3741], ["Ga", 0.8333, 0.1667, 0.3741], ["N", 0.1667, 0.6667, 0.3606], ["N", 0.3333, 1.0, 0.3606], ["N", 0.1667, 0.1667, 0.3606], ["N", 0.3333, 0.5, 0.3606], ["N", 0.5, 0.8333, 0.3606], ["N", 0.5, 0.3333, 0.3606], ["N", 0.6667, 0.6667, 0.3606], ["N", 0.8333, 1.0, 0.3606], ["N", 0.6667, 0.1667, 0.3606], ["N", 0.8333, 0.5, 0.3606], ["N", 0.0, 0.8333, 0.3606], ["N", 1.0, 0.3333, 0.3606], ["H", 0.3333, 1.0, 0.339], ["H", 0.1667, 0.1667, 0.339], ["H", 0.3333, 0.5, 0.339], ["H", 0.5, 0.8333, 0.339], ["H", 0.6667, 0.6667, 0.339], ["H", 0.6667, 0.1667, 0.339], ["H", 0.8333, 0.5, 0.339], ["H", 0.0, 0.8333, 0.339], ["H", 1.0, 0.3333, 0.339], ["Ga", 0.9968, 0.4861, 0.9975], ["Ga", 0.1678, 0.8287, 0.9974], ["Ga", 0.0005, 0.0011, 0.0002], ["Ga", 0.1696, 0.3302, 0.9999], ["Ga", 0.3346, 0.6629, 0.0063], ["Ga", 0.3335, 0.1709, 0.0006], ["Ga", 0.5116, 0.4985, 0.9981], ["Ga", 0.665, 0.8275, 0.0034], ["Ga", 0.4997, 0.9996, 0.9988], ["Ga", 0.662, 0.3255, 0.0013], ["Ga", 0.837, 0.6658, 0.9995], ["Ga", 0.8259, 0.1522, 0.9999], ["N", 0.1623, 0.6567, 0.0127], ["N", 0.3322, 0.9991, 0.0118], ["N", 0.166, 0.166, 0.0147], ["N", 0.3421, 0.4985, 0.0129], ["N", 0.4958, 0.8337, 0.0152], ["N", 0.5013, 0.3331, 0.0149], ["N", 0.6718, 0.6641, 0.0144], ["N", 0.8327, 0.9931, 0.0152], ["N", 0.6651, 0.161, 0.0145], ["N", 0.835, 0.4951, 0.012], ["N", 0.0042, 0.8329, 0.0123], ["N", 0.9958, 0.3231, 0.0126], ["Ga", 0.1642, 0.6654, 0.0548], ["Ga", 0.3334, 0.0001, 0.0539], ["Ga", 0.1663, 0.1664, 0.0552], ["Ga", 0.3352, 0.4981, 0.055], ["Ga", 0.5004, 0.8353, 0.0561], ["Ga", 0.5001, 0.3337, 0.0552], ["Ga", 0.6674, 0.6656, 0.0551], ["Ga", 0.8341, 0.0, 0.0555], ["Ga", 0.6665, 0.1658, 0.0551], ["Ga", 0.8336, 0.4992, 0.0541], ["Ga", 0.0005, 0.8337, 0.0541], ["Ga", 0.9988, 0.3317, 0.0542], ["N", 0.0, 0.5, 0.0685], ["N", 0.1667, 0.8333, 0.0685], ["N", 0.0, 0.0, 0.0685], ["N", 0.1667, 0.3333, 0.0685], ["N", 0.3333, 0.6667, 0.0685], ["N", 0.3333, 0.1667, 0.0685], ["N", 0.5, 0.5, 0.0685], ["N", 0.6667, 0.8333, 0.0685], ["N", 0.5, 0.0, 0.0685], ["N", 0.6667, 0.3333, 0.0685], ["N", 0.8333, 0.6667, 0.0685], ["N", 0.8333, 0.1667, 0.0685], ["Ga", 0.0, 0.5, 0.11], ["Ga", 0.1667, 0.8333, 0.11], ["Ga", 0.0, 0.0, 0.11], ["Ga", 0.1667, 0.3333, 0.11], ["Ga", 0.3333, 0.6667, 0.11], ["Ga", 0.3333, 0.1667, 0.11], ["Ga", 0.5, 0.5, 0.11], ["Ga", 0.6667, 0.8333, 0.11], ["Ga", 0.5, 0.0, 0.11], ["Ga", 0.6667, 0.3333, 0.11], ["Ga", 0.8333, 0.6667, 0.11], ["Ga", 0.8333, 0.1667, 0.11], ["N", 0.1667, 0.6667, 0.1235], ["N", 0.3333, 1.0, 0.1235], ["N", 0.1667, 0.1667, 0.1235], ["N", 0.3333, 0.5, 0.1235], ["N", 0.5, 0.8333, 0.1235], ["N", 0.5, 0.3333, 0.1235], ["N", 0.6667, 0.6667, 0.1235], ["N", 0.8333, 1.0, 0.1235], ["N", 0.6667, 0.1667, 0.1235], ["N", 0.8333, 0.5, 0.1235], ["N", 0.0, 0.8333, 0.1235], ["N", 1.0, 0.3333, 0.1235], ["Ga", 0.1667, 0.6667, 0.165], ["Ga", 0.3333, 1.0, 0.165], ["Ga", 0.1667, 0.1667, 0.165], ["Ga", 0.3333, 0.5, 0.165], ["Ga", 0.5, 0.8333, 0.165], ["Ga", 0.5, 0.3333, 0.165], ["Ga", 0.6667, 0.6667, 0.165], ["Ga", 0.8333, 1.0, 0.165], ["Ga", 0.6667, 0.1667, 0.165], ["Ga", 0.8333, 0.5, 0.165], ["Ga", 0.0, 0.8333, 0.165], ["Ga", 1.0, 0.3333, 0.165], ["N", 0.0, 0.5, 0.1785], ["N", 0.1667, 0.8333, 0.1785], ["N", 0.0, 0.0, 0.1785], ["N", 0.1667, 0.3333, 0.1785], ["N", 0.3333, 0.6667, 0.1785], ["N", 0.3333, 0.1667, 0.1785], ["N", 0.5, 0.5, 0.1785], ["N", 0.6667, 0.8333, 0.1785], ["N", 0.5, 0.0, 0.1785], ["N", 0.6667, 0.3333, 0.1785], ["N", 0.8333, 0.6667, 0.1785], ["N", 0.8333, 0.1667, 0.1785], ["Ga", 0.0, 0.5, 0.22], ["Ga", 0.1667, 0.8333, 0.22], ["Ga", 0.0, 0.0, 0.22], ["Ga", 0.1667, 0.3333, 0.22], ["Ga", 0.3333, 0.6667, 0.22], ["Ga", 0.3333, 0.1667, 0.22], ["Ga", 0.5, 0.5, 0.22], ["Ga", 0.6667, 0.8333, 0.22], ["Ga", 0.5, 0.0, 0.22], ["Ga", 0.6667, 0.3333, 0.22], ["Ga", 0.8333, 0.6667, 0.22], ["Ga", 0.8333, 0.1667, 0.22], ["N", 0.1667, 0.6667, 0.2335], ["N", 0.3333, 1.0, 0.2335], ["N", 0.1667, 0.1667, 0.2335], ["N", 0.3333, 0.5, 0.2335], ["N", 0.5, 0.8333, 0.2335], ["N", 0.5, 0.3333, 0.2335], ["N", 0.6667, 0.6667, 0.2335], ["N", 0.8333, 1.0, 0.2335], ["N", 0.6667, 0.1667, 0.2335], ["N", 0.8333, 0.5, 0.2335], ["N", 0.0, 0.8333, 0.2335], ["N", 1.0, 0.3333, 0.2335], ["H", 0.3333, 1.0, 0.2551], ["H", 0.1667, 0.1667, 0.2551], ["H", 0.3333, 0.5, 0.2551], ["H", 0.5, 0.8333, 0.2551], ["H", 0.6667, 0.6667, 0.2551], ["H", 0.6667, 0.1667, 0.2551], ["H", 0.8333, 0.5, 0.2551], ["H", 0.0, 0.8333, 0.2551], ["H", 1.0, 0.3333, 0.2551], ["Si", 0.8817, 0.1261, 0.8312], ["O", 0.4043, 0.3627, 0.9138], ["O", 0.7858, 0.6176, 0.8536], ["O", 0.1965, 0.3758, 0.8634], ["O", 0.1545, 0.6084, 0.7003], ["O", 0.9975, 0.0086, 0.6373], ["O", 0.8818, 0.1575, 0.8654], ["Mg", 0.0562, 0.9197, 0.6702], ["O", 0.7129, 0.8306, 0.8717], ["O", 0.3469, 0.2426, 0.7242], ["Si", 0.7069, 0.5866, 0.9409], ["O", 0.5675, 0.0219, 0.8693], ["Mg", 0.0107, 0.6527, 0.9383], ["O", 0.7968, 0.9385, 0.774], ["O", 0.2901, 0.3441, 0.7768], ["O", 0.9643, 0.4462, 0.6316], ["Mg", 0.0837, 0.471, 0.8088], ["O", 0.6382, 0.7543, 0.729], ["N", 0.2923, 0.5594, 0.8197], ["O", 0.5031, 0.6855, 0.6792], ["O", 0.097, 0.0176, 0.7417], ["Mg", 0.6486, 0.1736, 0.7534], ["Mg", 0.2991, 0.5495, 0.6961], ["Si", 0.0133, 0.625, 0.7027], ["N", 0.6494, 0.8144, 0.6313], ["Si", 0.6583, 0.9271, 0.7879], ["Si", 0.6449, 0.9538, 0.9504], ["O", 0.4224, 0.1185, 0.6774], ["Mg", 0.4599, 0.1339, 0.8663], ["Si", 0.5705, 0.015, 0.8348], ["Mg", 0.8098, 0.1536, 0.6935], ["O", 0.136, 0.1, 0.6899], ["O", 0.7439, 0.4869, 0.9207], ["O", 0.6761, 0.2145, 0.916], ["O", 0.8767, 0.4079, 0.8857], ["O", 0.9623, 0.7933, 0.8204], ["O", 0.7781, 0.0956, 0.9631], ["Si", 0.6703, 0.7736, 0.6956], ["Mg", 0.7662, 0.3174, 0.8109], ["Si", 0.4917, 0.2993, 0.7414], ["Si", 0.2096, 0.8069, 0.88], ["Mg", 0.3132, 0.4573, 0.8989], ["Si", 0.0705, 0.8519, 0.736], ["Mg", 0.3259, 0.8911, 0.9338], ["O", 0.7296, 0.6736, 0.6825], ["O", 0.9956, 0.4634, 0.9568], ["O", 0.9146, 0.5203, 0.8234], ["O", 0.4116, 0.1241, 0.9254], ["Mg", 0.8595, 0.8572, 0.8462], ["Si", 0.4446, 0.3837, 0.6555], ["Mg", 0.1696, 0.8821, 0.8291], ["Mg", 0.7805, 0.9715, 0.7344], ["O", 0.5813, 0.4646, 0.7468], ["Mg", 0.9221, 0.3606, 0.7472], ["N", 0.7087, 0.0122, 0.8204], ["N", 0.7716, 0.9468, 0.6902], ["O", 0.4943, 0.0744, 0.6276], ["O", 0.8759, 0.5351, 0.6813], ["Si", 0.7571, 0.5593, 0.6665], ["Mg", 0.0236, 0.3379, 0.8812], ["Si", 0.3309, 0.2211, 0.9311], ["Mg", 0.5277, 0.6078, 0.756], ["O", 0.576, 0.5193, 0.9617], ["O", 0.9451, 0.7726, 0.7591], ["O", 0.2669, 0.9668, 0.8678], ["O", 0.3338, 0.54, 0.7377], ["N", 0.6496, 0.9196, 0.916], ["Si", 0.3811, 0.7203, 0.8067], ["O", 0.7047, 0.6964, 0.9187], ["Mg", 0.1368, 0.2269, 0.6631], ["O", 0.1522, 0.4737, 0.9129], ["O", 0.1226, 0.327, 0.6296], ["O", 0.1471, 0.7141, 0.8514], ["Si", 0.3716, 0.0744, 0.6455], ["O", 0.3287, 0.2262, 0.965], ["Mg", 0.9565, 0.5934, 0.867], ["O", 0.8466, 0.1649, 0.6298], ["O", 0.7001, 0.2149, 0.6744], ["Si", 0.2187, 0.3974, 0.7548], ["Si", 0.0169, 0.0857, 0.931], ["Mg", 0.8101, 0.9788, 0.6491], ["O", 0.234, 0.0237, 0.8009], ["N", 0.0378, 0.7908, 0.702], ["O", 0.4398, 0.8506, 0.831], ["O", 0.5588, 0.1514, 0.8262], ["O", 0.7304, 0.5757, 0.797], ["O", 0.7758, 0.3534, 0.7712], ["Si", 0.5595, 0.1591, 0.9424], ["Si", 0.0763, 0.3866, 0.9409], ["O", 0.1314, 0.2716, 0.7307], ["Si", 0.5051, 0.6864, 0.6445], ["O", 0.4665, 0.194, 0.7676], ["O", 0.999, 0.034, 0.9629], ["O", 0.5342, 0.7545, 0.7911], ["O", 0.9302, 0.2777, 0.8166], ["Mg", 0.345, 0.9706, 0.7749], ["O", 0.4931, 0.5201, 0.633], ["O", 0.4473, 0.5823, 0.8688], ["O", 0.3616, 0.224, 0.6348], ["O", 0.2847, 0.7516, 0.7857], ["O", 0.5875, 0.2598, 0.7195], ["O", 0.1727, 0.7972, 0.9598], ["O", 0.9585, 0.0362, 0.8249], ["O", 0.2184, 0.9407, 0.6369], ["O", 0.9894, 0.223, 0.9261], ["O", 0.9122, 0.959, 0.9103], ["Mg", 0.1886, 0.6604, 0.7484], ["O", 0.8038, 0.6133, 0.634], ["O", 0.6024, 0.3321, 0.8761], ["O", 0.3559, 0.6614, 0.6333], ["O", 0.068, 0.7333, 0.9003], ["O", 0.6189, 0.2836, 0.9641], ["O", 0.9922, 0.2794, 0.6748], ["O", 0.1711, 0.1286, 0.9194], ["O", 0.6174, 0.8137, 0.9667], ["Mg", 0.3462, 0.2334, 0.7997], ["Si", 0.3325, 0.4723, 0.8435], ["Si", 0.7247, 0.3657, 0.8986], ["O", 0.9607, 0.5521, 0.7345], ["Mg", 0.5773, 0.4919, 0.8609], ["Mg", 0.734, 0.0954, 0.8925], ["Si", 0.1788, 0.1569, 0.7218], ["O", 0.1828, 0.3817, 0.9631], ["N", 0.5955, 0.3961, 0.6678], ["Mg", 0.9804, 0.9309, 0.7871], ["Si", 0.586, 0.2479, 0.6847], ["O", 0.8528, 0.6614, 0.96], ["O", 0.3347, 0.8044, 0.898], ["Si", 0.845, 0.6227, 0.8207], ["Si", 0.7458, 0.8478, 0.9053], ["O", 0.3249, 0.3871, 0.6738], ["O", 0.107, 0.4455, 0.7663], ["O", 0.8059, 0.1666, 0.7337], ["O", 0.2145, 0.856, 0.7452], ["Mg", 0.7971, 0.548, 0.7596], ["N", 0.5114, 0.9962, 0.9568], ["Mg", 0.5011, 0.8045, 0.8779], ["O", 0.4117, 0.3843, 0.8341], ["O", 0.5717, 0.9901, 0.7714], ["Si", 0.9748, 0.3145, 0.6427]]}, "definitions": "The barrier for holes is the channel's valence edge less the insulator's, and that for electrons is the insulator's conduction edge less the channel's. By our own rule, the glass's valence edge passes over one filled level for every 20 anions, which in oxides usually puts it 0.2 to 0.7 eV under the highest, and with nitrogen can put it further. Its conduction edge passes over up to as many empty levels that are spread over fewer than ten atoms.", "run_times": ["r²SCAN and HSE06 on the channel's crystal (4 atoms): 11 s on 16 vCPUs (Intel Xeon).", "melt, quench and vibrations of the glass with PET-MAD, 6 runs (126 atoms): 2,773 to 2,915 s each on 4 vCPUs (AMD EPYC).", "r²SCAN relaxation of the glass in the DFT code, 6 runs (126 atoms): 111 to 414 s each on 16 vCPUs (AMD EPYC).", "levels of the glass in the DFT code, once with HSE06 and twice with dielectric-dependent PBE0, 6 runs (126 atoms): 285 to 457 s each on 16 vCPUs (AMD EPYC).", "melt and quench of the insulator on the channel with PET-MAD, 10 runs (308 atoms): 1,350 to 2,013 s each on 16 vCPUs (AMD EPYC).", "r²SCAN relaxation of the stack in the DFT code, 10 runs (398 atoms): 383 to 1,468 s each on 16 vCPUs (Intel Xeon)."]}